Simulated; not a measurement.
{"step": "Ti(NH)F* → TiNF* + H*", "face": "TiN(100)", "about": "Part of a network of reactions for the thermal atomic layer deposition of TiN on itself. The slab was cut from the crystal at rev-vdW-DF2's lattice (a = 4.230 Å), and is 6.4 Å thick, with its lowest 50% of atoms held and N and Ti outermost. In rev-vdW-DF2 it had the lowest surface energy of 6 endings with the film's own formula, of 6 low-index faces that aren't polar, each in its smallest cell. In rev-vdW-DF2's tests of this slab with Cl, CO and an adatom, a finer k-mesh than the energies' moved an energy of adsorption by up to 0.03 eV (1.4%), a wider cell (where the site was the same) by 0.010 eV (0.5%), and more held layers by 0.12 eV (6.2%), where the percentages are of those energies' mean size. Its low work function can bring the program's warning of density in the vacuum, but 7.5 Å more vacuum moved the energies of NH₃, NH₂ and Br by under 0.001 eV (0.1% of their binding). Vibrations are taken on a rigid slab, so by the reduced mass the stretch of a bond to one of its N, other than H's, can be a quarter or more too low.", "method": "Plane-wave PAW DFT in our DFT code. rev-vdW-DF2 made the structures and vibrations, from starts that learned potentials proposed, and r²SCAN+rVV10, optB88-vdW and RPBE are single points on those structures. optB88-vdW is close kin to rev-vdW-DF2, so their agreement shows little, and RPBE has no dispersion, so it binds large fragments too weakly. A star marks what is adsorbed. Each fragment is alone in its cell on a clean face, where a film that grows is crowded and rough. Energies are electronic, with no zero-point energy unless they say so. The slab is Ti48N48, with its lowest 48 atoms held, in a cell of 1.07 nm² by 22.5 Å, with a dipole correction. Its k-mesh is 2×2 shifted for structures and 3×3 for energies, which are extrapolated from a Gaussian smearing of 0.2 eV. Each energy had a search for lower electronic states. rev-vdW-DF2's also tested for a magnet, and the other methods have spin only where it found one. Wavenumbers are with the slab held still, so by the reduced mass the stretch of a bond to one of its atoms is too low, by up to about half where that atom is much the lighter. Reactants and products are each at their lowest found, and apart, from runs that aren't among those timed here. Atoms count as bonded within 1.22 times the sum of their covalent radii plus 0.1 Å, and hollows of different stacking aren't told apart.", "search": "The learned potential PET-MAD began 18 scans and 40 guesses with the bonds half made, and refined the lowest, which it also tried at 24 other places. Another learned potential climbed from 32 copies of the lowest tops. DFT tried 1 of the lowest paths, and a lower one may exist. Moves between sites and conformers are taken to be faster than the step. One calculator jumped between all these structures, which is the likely cause of any warning on its trajectory's energy.", "known_errors": ["Against 15 barriers of small molecules on Ru, Rh, Ir and NiAl, derived from measurements (three are those of functionals that match molecular beams, one of them RPBE), the mean absolute error was 0.41 eV (46% of the mean size) in rev-vdW-DF2, 0.50 (55%) in r²SCAN+rVV10, 0.35 (39%) in optB88-vdW and 0.16 (18%) in RPBE. On average rev-vdW-DF2 put the 7 from the gas 0.56 eV (77%) too low, the 5 splittings on the surface 0.29 eV (31%) too low and the 3 recombinations 0.28 eV (22%) too high. In rev-vdW-DF2, 29 differences between them of over 0.2 eV (0.87 on average) were 58% off, and 86% had the right sign. So rev-vdW-DF2 missed our pass mark (0.2 eV and 25%, with differences under 50% off and 85% right in sign). RPBE met it. Trends between faces are barely tested. No measured case had a halogen, a precursor or a large ligand, or was on Mo or a silicide.", "In all 26 whole reactions that were checked against tabulated enthalpies (of metal halides, carbonyls and RuO₄), all four methods put the way from the gaseous precursor to the film too far uphill, by a mean 1.6 to 1.9 eV a molecule (47% to 57% of the mean size). Their spread doesn't show this error, and how it's shared among the steps is unknown.", "A random 162 steps were searched again on PET-MAD alone, about three times as hard and from another seed. In rev-vdW-DF2 its top was over 0.1 eV lower (about 14% of a typical barrier) in 24, and that much higher in 11. Only 10 of the lower ones were converged saddles that lead to the products, and those were at most 0.5 eV lower.", "As a test of the program alone, VASP made r²SCAN+rVV10 single points on the same structures for 1099 steps of smaller fragments without spin. Its barriers differed from our DFT code's by a mean 0.004 eV (0.6% of their mean size), and by at most 0.03."], "outcome": "The top is a saddle that was converged on DFT's forces, with a negative curvature along its mode. DFT relaxations from its two sides gave the structures before and after it. Those could stop at 0.05 eV/Å, so either may be a shelf and no true minimum.", "top_above_the_reactants_eV": {"rev-vdW-DF2": 1.01, "r²SCAN+rVV10": 1.02, "optB88-vdW": 1.03, "RPBE": 1.03, "range": "0.02 eV, 2% of their mean size (0.02 eV without RPBE)"}, "reaction_energy_eV": {"rev-vdW-DF2": 1.06, "r²SCAN+rVV10": 0.92, "optB88-vdW": 0.94, "RPBE": 0.98, "range": "0.14 eV, 14% of their mean size (0.14 eV without RPBE)", "signs": "agree"}, "rates": {"about": "By transition-state theory, at kT/h over the highest in free energy of the top and the two sides, with no tunnelling, diffusion or count of equivalent paths. Where two fragments meet, a constant is per site, and is to be multiplied by both coverages. The adsorbate's atoms vibrate harmonically on a rigid slab, with imaginary modes and those under 50 cm⁻¹ raised to that, which understates the entropy of what is loosely bound.", "°C": [200, 300, 400], "forward": {"rev-vdW-DF2_zero_point_change_to_the_top_eV": -0.11, "rev-vdW-DF2_prefactor_over_the_top_at_300_°C_per_s": "3.3e+12", "log10_rate_constant_per_s": {"rev-vdW-DF2": [2.9, 4.6, 5.8], "r²SCAN+rVV10": [2.9, 4.6, 5.8], "optB88-vdW": [2.7, 4.4, 5.6], "RPBE": [2.7, 4.5, 5.7], "range": [0.2, 0.2, 0.2], "range_without_RPBE": [0.2, 0.2, 0.2]}}, "backward": {"rev-vdW-DF2_zero_point_change_to_the_top_eV": 0.0, "rev-vdW-DF2_prefactor_over_the_top_at_300_°C_per_s": "3.2e+12", "log10_rate_constant_per_s": {"rev-vdW-DF2": [12.9, 12.9, 12.8], "r²SCAN+rVV10": [11.4, 11.6, 11.8], "optB88-vdW": [11.5, 11.7, 11.9], "RPBE": [12.0, 12.1, 12.2], "range": [1.5, 1.3, 1.0], "range_without_RPBE": [1.5, 1.3, 1.0]}}}, "in_rev-vdW-DF2": {"apart": {"Ti(NH)F*": "Ti to 1 N and 4 Ti; F to 1 Ti; N to 1 Ti", "TiNF*": "Ti to 1 N and 4 Ti; F to 1 Ti; N to 1 Ti", "H*": "H to 1 Ti"}, "along_the_path": {"before": {"eV_against_the_top_on_the_structures_mesh": -1.03, "parting_N3–H4_Å": 1.02, "bonded": "Ti to 1 N and 4 Ti; F to 1 Ti; N to 1 Ti"}, "top": {"eV_against_the_top_on_the_structures_mesh": 0.0, "parting_N3–H4_Å": 1.46, "bonded": "Ti to 1 N and 4 Ti; F to 1 Ti; N to 1 Ti"}, "after": {"eV_against_the_top_on_the_structures_mesh": -1.12, "parting_N3–H4_Å": 2.81, "bonded": "Ti to 1 N and 4 Ti; F to 1 Ti; N to 1 Ti; H to 1 Ti"}}, "at_the_top": {"bonds_to_the_slab_Å": {"Ti1–N(s)": [1.91], "Ti1–Ti(s)": [2.83, 2.87, 2.93, 3.08], "F2–Ti(s)": [2.16], "N3–Ti(s)": [1.94]}, "own_bonds_Å": {"Ti1–F2": 1.98, "Ti1–N3": 1.81, "Ti1–H4": 1.76}, "bader_charge_e": -0.62, "bader_charges_e": {"Ti1": 1.47, "F2": -0.78, "N3": -1.17, "H4": -0.14}, "work_function_eV": {"clean": 3.17, "with_it": 3.8}, "d_band_centre_of_the_bonded_atoms_when_clean_eV": 0.79, "largest_move_of_a_slab_atom_Å": 0.35, "wavenumbers_cm-1": "1199i 123 136 179 229 231 311 475 508 760 773 1642", "structure_Å": "Ti1 0.00 0.00 1.89; F2 0.59 -1.88 2.10; N3 -0.41 1.75 2.06; H4 -1.55 0.85 1.89; Ti(s) -0.30 2.24 0.19; Ti(s) -2.06 -0.35 -0.08; Ti(s) 0.56 -2.12 -0.06; Ti(s) 2.27 0.52 -0.13; N(s) 0.12 0.06 -0.02"}}, "notes": ["In rev-vdW-DF2 the top lies below the reactants or the products, so the barrier is only the rise to the higher of those."], "run_times": ["a search for a fragment's poses with the learned potential PET-MAD (100 atoms): 370 s on 16 vCPUs (Intel Xeon).", "a search for a step's saddles with the learned potential PET-MAD (100 atoms): 726 s on 16 vCPUs (AMD EPYC).", "rev-vdW-DF2 search for a saddle and its ends in our DFT code, with the learned potential PET-MAD choosing the steps (100 atoms): 428 s on 16 vCPUs (AMD EPYC).", "rev-vdW-DF2 relaxation of a slab in our DFT code (96 atoms): 72 s on 16 vCPUs (Intel Xeon).", "rev-vdW-DF2 single point on a slab in our DFT code, with a search for lower electronic states, 3 runs (96 to 100 atoms): 50 to 317 s each on 16 vCPUs (AMD EPYC, Intel Xeon).", "r²SCAN+rVV10 single point on a slab in our DFT code, with a search for lower electronic states, 2 runs (96 to 100 atoms): 131 to 184 s each on 16 vCPUs (AMD EPYC).", "optB88-vdW single point on a slab in our DFT code, with a search for lower electronic states, 2 runs (96 to 100 atoms): 58 to 105 s each on 16 vCPUs (AMD EPYC, Intel Xeon).", "RPBE single point on a slab in our DFT code, with a search for lower electronic states, 2 runs (96 to 100 atoms): 35 to 47 s each on 16 vCPUs (AMD EPYC, Intel Xeon).", "searches for saddles and their ends with a learned potential, and not DFT (100 atoms): 24 s on one shared H100.", "rev-vdW-DF2 force constants of an adsorbate by finite differences in our DFT code (100 atoms): 411 s on 16 vCPUs (Intel Xeon)."]}